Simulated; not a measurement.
{"formula": "LaGaTeO6", "space_group": "P-31c", "property": "Seebeck coefficient against doping and temperature", "of": {"carriers": "electrons"}, "method": {"name": "Boltzmann equation at a constant relaxation time, on r²SCAN's bands with spin–orbit coupling", "program": "The DFT code and BoltzTraP2 26.3.1", "known_error": "In our only tests with gaps over 1 eV in r²SCAN, on three oxides and TiCoSb, whose gaps reach 2.2 eV, it fell short of all 14 measured coefficients, typically by a third. Our checks add no k-points between the lines that a note describes, so a value can occasionally be off by several times what they show, above all where many bands cross near an edge, as in a supercell."}, "notes": ["Each mass is that of one parabolic band with as many electrons and the same conductivity or Seebeck coefficient.", "The values without an axis are for grains of all orientations side by side.", "While one sign of carrier conducts, the coefficient depends on how the relaxation time changes with energy, and not on its length. The second set of values has scattering in proportion to the density of states, which in doped crystals missed measurements by more, nearly always falling short, and sometimes had the wrong sign.", "The highest power factor is sought among the dopings of 10¹⁷ to 10²¹ per cm³ that give the coefficient the carriers' own sign, and leave the Fermi level within 0.5 eV of the gap.", "Doping only moves the Fermi level in the static crystal's bands, which is crude at 10²¹ per cm³. Phonon drag and polarons are left out, and whether the crystal can be so doped or so heated isn't calculated.", "The remaining notes are on the crystal's structure and ground state.", "The gap in r²SCAN is typically 20 to 30% too narrow, by our tests."], "structure": {"cell": {"a": 5.154, "c": 10.475}, "sites": [["La", "2b", 0, 0, 0], ["Ga", "2c", "1/3", "2/3", 0.25], ["Te", "2d", "2/3", "1/3", 0.25], ["O", "12i", 0.0083, 0.3773, 0.646]], "relaxed_in": "r²SCAN", "starting_structure": "a calculated one from the Alexandria database"}, "values": {"net_doping_per_cm3": [1e+18, 1e+19, 1e+20, 1e+21], "seebeck_coefficient_microvolt_per_K": {"300 K": [-425, -233, -83, -13], "600 K": [-520, -324, -146, -35], "900 K": [-578, -381, -195, -63]}, "seebeck_coefficient_with_scattering_by_density_of_states_microvolt_per_K": {"300 K": [-374, -185, -47, 29], "600 K": [-462, -267, -93, 33], "900 K": [-516, -319, -133, 15]}, "seebeck_coefficient_by_axis_microvolt_per_K": {"a": {"300 K": [-425, -233, -84, -15], "600 K": [-521, -326, -149, -37], "900 K": [-581, -384, -198, -63]}, "c": {"300 K": [-425, -233, -80, null], "600 K": [-515, -319, -139, null], "900 K": [-571, -374, -186, null]}}, "conductivity_over_relaxation_time_1e18_per_ohm_m_s": {"300 K": [0.045, 0.45, 4.0, 21], "600 K": [0.041, 0.4, 3.7, 19], "900 K": [0.034, 0.34, 3.1, 16]}, "conductivity_over_relaxation_time_by_axis_1e18_per_ohm_m_s": {"a": {"300 K": [0.049, 0.48, 4.4, 26], "600 K": [0.044, 0.44, 4.1, 23], "900 K": [0.038, 0.38, 3.5, 19]}, "c": {"300 K": [0.038, 0.37, 3.3, null], "600 K": [0.033, 0.33, 3.0, null], "900 K": [0.027, 0.27, 2.4, null]}}, "fermi_level_above_the_conduction_band_bottom_eV": {"300 K": [-0.06, 0.0, 0.12, 0.43], "600 K": [-0.18, -0.06, 0.1, 0.39], "900 K": [-0.33, -0.15, 0.05, 0.34]}, "conductivity_mass_in_electron_masses": {"300 K": [0.62, 0.63, 0.7, 1.3], "600 K": [0.69, 0.7, 0.76, 1.5], "900 K": [0.82, 0.83, 0.9, 1.7]}, "seebeck_mass_in_electron_masses": {"300 K": [0.59, 0.59, 0.62, 0.42], "600 K": [0.61, 0.62, 0.63, 0.59], "900 K": [0.64, 0.65, 0.66, 0.71]}, "highest_power_factor_over_relaxation_time_1e10_W_per_m_K2_s": {"300 K": 3.0, "600 K": 7.9, "900 K": 12}, "doping_at_that_power_factor_per_cm3": {"300 K": 4e+19, "600 K": 1e+20, "900 K": 2e+20}, "seebeck_coefficient_at_that_power_factor_microvolt_per_K": {"300 K": -133, "600 K": -144, "900 K": -160}, "gap_of_these_bands_eV": 4.17}, "ground_state": {"method": "r²SCAN", "program": "dft", "energy_above_hull_meV_per_atom": 0, "magnetic_order": "none"}, "notes_on_the_results": {"notes": ["The bands have a gap of 4.17 eV, against a gap of 4.17 eV without spin–orbit coupling. r²SCAN puts empty f bands too low and filled ones too high, so these results would be unreliable if the narrow f bands of La lay near a band edge, which this calculation doesn't tell.", "Within 0.3 eV of their bottom, the conduction bands have minima at Γ (one valley).", "The sums count the calculated bands' states within 1.2 eV of the band edges, with BoltzTraP2's limit on the Fermi function's argument (fd._FD_XMAX) set to 60. For the second set, our script finds the mean squared velocity at each energy in bins of 0.005 meV, on up to eight randomly shifted k-meshes.", "BoltzTraP2 interpolated the bands from 191 k-points that symmetry leaves distinct, and misses further points near the edges by about 2 meV. The crystal's lattice planes lie up to 10.5 Å apart, so each k-point near a band edge was put on a line of 16 across the zone, at right angles to those planes. As a check, the sums were repeated with lines of half as many, and with a Fourier series that is smoother from one line to the next, each time with other random shifts. That changes the given tables of Seebeck coefficients and conductivities by 4% or less, with a coefficient's size taken as at least 86 μV/K and at most 500. Any that it changes by over 5%, or doesn't give, is null, as is an axis's coefficient wherever its conductivity is. So is any mass or power factor that rests on one, or itself changes by over 10%, or whose best doping isn't settled."]}, "run_times": {"this_property": ["r²SCAN+SOC single point with band energies, 2 runs (18 atoms, 48 k-points): 16 s (bands at 28 k-points) and 26 s (bands at 68 k-points) on 16 vCPUs (AMD EPYC).", "r²SCAN+SOC single point with band energies (18 atoms, 48 k-points, bands at 141 k-points): 1.8 min on 16 vCPUs (Intel Xeon).", "BoltzTraP2, band interpolation and Boltzmann transport, 3 runs (18 atoms, 18 bands): from 18 s (99 irreducible k-points) to 31 s (191 irreducible k-points) on 4 vCPUs (AMD EPYC), summing to 73 s.", "BoltzTraP2, band interpolation and search for valleys (18 atoms, 18 bands, 56 irreducible k-points): 2 s on 4 vCPUs (Intel Xeon).", "Together these used 45 vCPU-minutes."]}}